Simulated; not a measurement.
{"material": "amorphous Si₈₅Mg₁₅ oxynitride with 79% N", "family": "silicate glasses and oxynitrides", "design": {"base": "Si", "second": "Mg", "second_percent": 15, "third": null, "third_percent": 0, "fourth": null, "fourth_percent": 0, "nitrogen": 79}, "nominal_atomic_percent": {"Mg": 6.45, "N": 45.04, "O": 11.97, "Si": 36.54}, "method": "The learned potential PET-MAD-S 1.6 cooled 6 melts of about 100 atoms (starting temperature 3600 to 4300 K) at 79 to 95 K/ps, with its pressure corrected to DFT's, to 45% of their starting temperature, and then to 300 K in a few ps. r²SCAN+rVV10 then relaxed each glass's atoms and volume at 0 K. Springs kept the hot anions from pairing. So fast a quench leaves more disorder than a real glass has, and the composition may really crystallise or unmix. VASP then calculated the cells in r²SCAN+rVV10 at one k-point, without spin. A cell counts as relaxed if no force is over 0.15 eV/Å. A learned potential proposes how the ions follow a strain or a field, and directions in which it slides are pinned. That can leave one cell's modulus a fifth too high. The moduli are Voigt's averages, an upper bound. Neighbours are counted within 1.32 times the cation's usual distance to its three nearest anions, and their means are over the cations. The mean bond length averages each kind of bond's median. The formation energy is from the elements' crystals and molecules, whose runs had their own cutoff and k-meshes, with no correction. The electrons' responses are plain r²SCAN's. The spectrum is of independent electrons on a finer mesh, with the empty bands raised by HSE06's shift. Tauc's line is fitted where α is 30,000 to 200,000 per cm, and no gap is given where it ends well below the cells' lowest transitions. The index is at 633 nm, from ε∞ in a finite field, with that spectrum's dispersion.", "check_against_measurements": {"summary": "Against measurements on dense films and bulk glasses of oxides and oxynitrides, this method's mean error, and its root-mean-square error in a change, were: density 1% low and 5% (45 cases); Young's modulus 18% low and 21% (29 cases); index 1% high and 3% (34 cases); dielectric constant κ 3% low and 37% (76 cases); Tauc gap 13% low and 23% (31 cases, and 1 with no value). Over amorphous materials of all sorts, they were 1% high and 2% for 50 bond lengths, and 1% high and 13% for 53 coordination numbers. No formation energy or thermal conductivity was compared.", "properties": {"density": {"bar": "met", "least_change_taken_as_resolved": "12%"}, "Young's modulus": {"bar": "missed, with an error in a change of 21% (23% among films), against a bar of 11% and 64% for predicting no change", "least_change_taken_as_resolved": "26%"}, "refractive index": {"bar": "missed, with an error in a change of 4.1% among films, against a bar of 3.5% and 19% for predicting no change", "least_change_taken_as_resolved": "7%"}, "dielectric constant κ": {"bar": "missed, with an error in a change of 37% (45% among films), against a bar of 15% and 90% for predicting no change", "least_change_taken_as_resolved": "45%"}, "Tauc gap": {"bar": "missed, with an error in a change of 23%, against a bar of 9% and 39% for predicting no change", "least_change_taken_as_resolved": "26%"}, "mean bond length": {"bar": "missed, with an error in a change of 2.7% among films, against a bar of 2% and 22% for predicting no change", "least_change_taken_as_resolved": "4%"}, "mean coordination number": {"bar": "missed, with an error in a change of 13% (15% among films), against a bar of 10% and 69% for predicting no change", "least_change_taken_as_resolved": "17%"}}}, "density_g_per_cm3": {"mean": 2.927, "standard_error": 0.023, "cells": 6}, "youngs_modulus_gpa": {"mean": 207.932, "standard_error": 4.404, "cells": 6}, "refractive_index": {"mean": 1.928, "standard_error": 0.008, "cells": 4}, "static_dielectric_constant": {"mean": 8.253, "standard_error": 0.166, "cells": 4}, "tauc_gap_ev": {"mean": 4.964, "standard_error": 0.123, "cells": 4}, "mean_coordination": {"mean": 4.124, "standard_error": 0.024, "cells": 6}, "mean_bond_length_angstrom": {"mean": 1.793, "standard_error": 0.003, "cells": 6}, "formation_energy_ev_per_atom": {"mean": -1.458, "standard_error": 0.004, "cells": 6}, "reuss_lower_bound_on_youngs_modulus_gpa": 201.685, "neighbours": {"Mg": {"N": {"number": 3.897, "median_distance_angstrom": 2.149}, "O": {"number": 0.795, "median_distance_angstrom": 2.076}}, "N": {"Mg": {"number": 0.563, "median_distance_angstrom": 2.149}, "Si": {"number": 2.744, "median_distance_angstrom": 1.736}}, "O": {"Mg": {"number": 0.431, "median_distance_angstrom": 2.076}, "Si": {"number": 1.944, "median_distance_angstrom": 1.643}}, "Si": {"N": {"number": 3.384, "median_distance_angstrom": 1.736}, "O": {"number": 0.639, "median_distance_angstrom": 1.643}}}, "spectrum": {"note": "Near and below the gap it includes the defect states that so fast a quench leaves.", "photon_energy_ev": [4.0, 4.5, 5.0, 5.5, 6.0, 6.5, 7.0, 7.5, 8.0], "epsilon_2": [0.02, 0.043, 0.093, 0.206, 0.485, 0.929, 1.549, 2.23, 2.847]}, "notes_on_the_results": {"remarks": ["HSE06's highest filled and lowest empty levels at Γ, which may be a defect's, lie 4.39, 3.39, 4.57, 4.49 eV apart in the cells. It puts the six levels on each side of the gap 0.90 eV further apart, on average, than r²SCAN does.", "Tauc's line is fitted to the cells' mean r²SCAN spectrum of independent electrons, raised by that much, where α is 30,000 to 200,000 cm⁻¹. α first reaches 10,000 cm⁻¹ at 5.00 eV and 100,000 cm⁻¹ at 6.35 eV.", "The cells' own indices are 1.942, 1.924, 1.906, 1.939, and those cells' mean density is 2.933 g/cm³."]}, "run_times": ["melt and quench on the learned potential PET-MAD-S 1.6 (with VASP's single points, to correct its pressure), 6 runs (98 to 102 atoms): 6,856 to 10,928 s each on 4 vCPUs (AMD EPYC).", "r²SCAN+rVV10 relaxation in VASP, 6 runs (98 to 102 atoms): 195 to 355 s each on 16 vCPUs (AMD EPYC, Intel Xeon).", "r²SCAN response to a field in VASP, 4 runs (98 to 102 atoms): 616 to 1,294 s each on 16 vCPUs (AMD EPYC).", "r²SCAN+rVV10 force constants in VASP, 4 runs (98 to 102 atoms): 480 to 744 s each on 16 vCPUs (AMD EPYC).", "r²SCAN+rVV10 elastic constants in VASP, 6 runs (98 to 102 atoms): 547 to 704 s each on 16 vCPUs (AMD EPYC, Intel Xeon).", "HSE06 levels in VASP, 4 runs (98 to 102 atoms): 75 to 144 s each on 16 vCPUs (AMD EPYC, Intel Xeon).", "r²SCAN optical spectrum in VASP, 4 runs (98 to 102 atoms): 301 to 722 s each on 16 vCPUs (AMD EPYC, Intel Xeon)."]}